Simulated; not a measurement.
{"material": "amorphous SiO₂/largely crystalline HfO₂ with an oxide layer of 75% Ac and 25% Gd", "family": "dipole layers between amorphous silica and largely crystalline hafnia", "design": {"dopant": "Gd", "codopant": "Ac", "share": 75}, "added_cations_1e14_per_cm2": {"Ac": 5.44, "Gd": 1.81}, "method": "Learned potentials made this structure. NEP89 quenched the two films, and PET-MAD relaxed them, and then, with every mass set to 25 u, melted the middle of the stack at 5000 K, held it at 3200 K for 4.5 ps, cooled it to 1400 K in 9 ps and then to 100 K, and relaxed it. r²SCAN in VASP at 420 eV (PAW, Γ point, dipole correction) then relaxed it for up to 12 steps, towards 0.12 eV/Å. Atoms tagged 0 stayed where the potentials put them, and those tagged 2 moved as one body. A threshold shift is the vacuum step of a blank, which is the same stack with a layer of HfO₂, less this stack's. The learned potential is poor for open 4f shells, so it melted Y in place of Gd, and only the DFT relaxation tells the two apart. There Gd is trivalent, with its 4f electrons held in the core, so their levels are left out of the gap. Our DFT code has no PAW file of Eu, Gd or Yb with 4f in the core, so VASP calculated these cells. The undoped ones are our DFT code's.", "check_against_measurements": "This method missed its check: for six elements, differences between mean shifts were 0.32 V off, where 0.25 was allowed and predicting no change gives 0.44. That supports a large change's direction, and not its size. The other quantities are unchecked. No measured shift was compared for Ac. Measured with Gd alone, in other stacks: about −0.35 V from a cap of unknown dose, though +0.11 V without the gate's silicon overlayer (Caraveo-Frescas et al., Applied Physics Letters, 2012).", "limits": "There is no silicon channel, gate metal or fixed charge, and the layer was put at the interface by hand. The potentials have no explicit long-range electrostatics. PET-MAD's energies favour large dipoles more than r²SCAN's do, so it probably exaggerates differences between layers. The slab's free faces can set its gap. The melt's height is fixed by an assumed volume for each oxide, which the added thickness mostly repeats.", "note": "This is one small glass. Its step scatters from glass to glass by 0.6 to 1.2 V, depending on the layer, so only the mean of many is a prediction. A state's shares are of its weight inside VASP's PAW spheres, and another division would give other shares.", "zero_of_the_shifts": "The blank only adds HfO₂ to HfO₂, which should shift nothing, yet its vacuum step lies 0.26 ± 0.05 V from that of the stack with no layer, for an unknown cause. So the zero of these shifts is unsure by about that much, and those from the blank were mostly more negative than the measured ones.", "threshold_shift_of_all_cells_V": {"mean": -0.62, "standard_error": 0.065, "cells": 128, "mean_from_the_stack_with_no_layer": -0.355}, "r2SCAN": {"vacuum_step_hafnia_less_silica_eV": -0.924, "slab_gap_eV": 3.96, "highest_filled_state_shares": {"O": 0.93, "Si": 0.0, "Hf": 0.04, "Gd": 0.0, "Ac": 0.03}, "lowest_empty_state_shares": {"O": 0.15, "Si": 0.0, "Hf": 0.85, "Gd": 0.0, "Ac": 0.0}, "threshold_shift_V": -0.721, "largest_force_left_eV_per_angstrom": 0.152, "dopants": {"Ac": {"effective_coordination_number": 5.71, "oxygen_bond_angstrom": 2.537, "share_of_its_oxygens_on_Si": 0.41, "share_of_its_oxygens_on_Hf": 0.59}, "Gd": {"effective_coordination_number": 4.96, "oxygen_bond_angstrom": 2.25, "share_of_its_oxygens_on_Si": 0.1, "share_of_its_oxygens_on_Hf": 0.8}}, "Si_O_Si_bridges": 42, "oxygens_on_one_Si": 12, "O_O_bonds": 0}, "structure_from_the_learned_potentials": {"cell_angstrom": [10.5, 10.5, 30.0], "elements": "O Si Si O O Si Si O O Si O O Si O O O O O Si O O O O O O O O O Si O O Si O O O Si Si O O O Si O O O Si O O Si O O Si Si Si O Si O O O O Si O O Si Si Si O Si Si O O O O O O Hf O Hf Hf O O O O Hf Hf O Hf O O O O O O Hf Hf O O Hf Hf O O Hf O O Hf Hf O O O O Hf Hf O O Hf O O Hf O O O O O Hf O O Hf O Hf O Hf O O O O Hf O O O Hf O O O O Hf O O O Gd Ac O O O O Ac O Ac Gd Ac O O O O Ac Ac", "tags": "01110100000101101000111101010101000000001111011110100011100101011101100111221122212122111222121122112212222111121121112212121211122222121122112111111111111111111111", "positions_angstrom": [[0.079, 10.281, 7.803], [5.344, 2.277, 11.717], [9.011, 6.391, 12.653], [0.73, 3.431, 9.915], [1.404, 2.57, 7.599], [6.916, 3.25, 9.282], [5.028, 10.358, 7.168], [2.867, 2.865, 5.489], [10.083, 4.404, 7.823], [9.795, 4.608, 6.212], [2.537, 8.238, 8.572], [5.977, 2.205, 10.157], [1.362, 2.436, 5.978], [9.238, 10.037, 12.139], [4.085, 10.208, 11.093], [9.0, 10.304, 5.644], [8.554, 7.633, 11.712], [5.268, 10.115, 8.747], [1.043, 3.939, 8.399], [8.203, 4.44, 5.86], [8.72, 9.294, 9.61], [5.426, 6.138, 11.913], [8.471, 3.163, 9.686], [0.88, 9.429, 10.038], [4.459, 1.349, 6.864], [7.226, 8.744, 19.221], [0.972, 0.906, 5.588], [4.745, 7.893, 10.19], [0.024, 10.211, 6.166], [0.108, 5.993, 12.502], [4.045, 9.175, 6.634], [1.887, 3.994, 15.983], [6.815, 3.069, 7.643], [0.403, 8.743, 5.644], [2.076, 5.134, 8.004], [9.358, 0.05, 8.856], [3.682, 5.298, 8.226], [0.218, 3.483, 5.451], [10.279, 6.094, 5.762], [7.656, 1.917, 5.525], [4.167, 6.604, 10.969], [1.271, 0.563, 12.589], [8.815, 6.622, 14.243], [3.711, 2.318, 11.774], [0.621, 7.326, 6.385], [3.853, 5.468, 9.835], [2.087, 2.833, 14.84], [5.225, 9.451, 10.283], [6.679, 9.476, 11.07], [2.228, 7.192, 6.174], [0.194, 9.877, 12.936], [4.264, 2.882, 6.335], [7.805, 0.562, 6.389], [8.265, 0.832, 7.934], [6.515, 4.984, 11.538], [6.534, 4.723, 9.919], [7.984, 5.225, 12.184], [6.435, 10.212, 6.385], [4.238, 3.925, 7.593], [1.232, 7.038, 11.889], [4.31, 6.599, 7.473], [0.931, 6.899, 10.313], [3.308, 7.849, 7.183], [9.797, 2.694, 10.432], [1.05, 8.079, 9.211], [9.997, 1.157, 9.89], [7.058, 3.302, 6.072], [8.266, 9.132, 11.175], [2.858, 6.772, 11.964], [5.545, 3.432, 5.456], [0.199, 7.421, 7.969], [5.949, 3.693, 12.32], [2.19, 5.723, 19.305], [9.94, 5.676, 18.632], [4.19, 3.747, 23.023], [0.308, 3.75, 24.498], [5.56, 9.106, 20.426], [6.351, 8.718, 17.115], [5.606, 5.502, 22.54], [3.076, 5.497, 22.735], [2.75, 0.246, 24.546], [9.782, 2.8, 11.994], [6.854, 1.996, 24.124], [0.549, 5.347, 20.363], [8.327, 5.497, 22.736], [6.855, 8.996, 24.124], [8.304, 7.554, 17.063], [2.209, 8.564, 19.559], [6.755, 3.603, 20.367], [7.999, 7.245, 24.547], [5.559, 3.75, 24.496], [5.603, 2.0, 22.538], [3.147, 3.843, 19.017], [1.605, 8.994, 24.125], [4.822, 9.154, 18.463], [0.47, 7.36, 16.464], [1.605, 5.496, 24.126], [4.191, 7.247, 23.025], [8.019, 10.224, 17.142], [10.023, 7.266, 20.776], [1.604, 1.996, 24.124], [0.309, 0.25, 24.497], [4.795, 5.001, 18.513], [9.442, 3.747, 23.024], [9.441, 7.248, 23.024], [0.308, 7.251, 24.5], [0.354, 2.001, 22.54], [1.984, 3.322, 17.463], [9.585, 0.226, 20.929], [8.752, 7.322, 19.045], [5.631, 5.368, 20.368], [3.077, 8.996, 22.736], [4.799, 7.242, 20.813], [9.46, 6.072, 16.023], [8.0, 0.246, 24.546], [9.654, 3.827, 20.833], [8.28, 0.209, 19.153], [4.288, 3.781, 20.886], [2.749, 7.244, 24.548], [3.076, 1.999, 22.734], [6.834, 1.706, 18.391], [8.326, 8.998, 22.736], [6.739, 1.331, 16.363], [2.751, 3.746, 24.549], [2.995, 5.194, 15.956], [9.44, 0.248, 23.022], [4.128, 2.042, 18.898], [5.589, 1.982, 20.324], [5.28, 7.225, 16.431], [4.19, 0.248, 23.023], [5.558, 0.251, 24.496], [0.356, 5.501, 22.541], [8.327, 1.998, 22.734], [5.558, 7.25, 24.499], [0.641, 9.202, 20.458], [0.355, 9.0, 22.54], [7.826, 4.922, 16.466], [4.321, 0.16, 20.838], [6.855, 5.496, 24.125], [5.605, 9.0, 22.541], [8.298, 2.126, 15.574], [9.596, 1.754, 18.827], [8.001, 3.746, 24.548], [0.244, 2.009, 20.46], [9.858, 9.177, 18.858], [10.338, 10.207, 14.5], [7.349, 6.064, 19.609], [3.076, 0.086, 18.668], [5.507, 4.943, 15.734], [5.243, 2.524, 15.709], [1.535, 0.536, 20.126], [0.305, 4.504, 15.742], [1.944, 9.788, 16.988], [3.836, 1.111, 14.115], [1.595, 3.495, 20.312], [8.287, 3.809, 18.552], [10.338, 9.406, 16.561], [10.163, 2.352, 14.191], [0.898, 8.421, 12.695], [6.836, 0.341, 20.565], [5.745, 1.228, 12.866], [5.679, 10.158, 15.878], [2.212, 0.869, 10.371], [2.767, 7.311, 17.499]]}, "structure_after_r2SCAN": {"cell_angstrom": [10.5, 10.5, 30.0], "elements": "O Si Si O O Si Si O O Si O O Si O O O O O Si O O O O O O O O O Si O O Si O O O Si Si O O O Si O O O Si O O Si O O Si Si Si O Si O O O O Si O O Si Si Si O Si Si O O O O O O Hf O Hf Hf O O O O Hf Hf O Hf O O O O O O Hf Hf O O Hf Hf O O Hf O O Hf Hf O O O O Hf Hf O O Hf O O Hf O O O O O Hf O O Hf O Hf O Hf O O O O Hf O O O Hf O O O O Hf O O O Gd Ac O O O O Ac O Ac Gd Ac O O O O Ac Ac", "tags": "01110100000101101000111101010101000000001111011110100011100101011101100111221122212122111222121122112212222111121121112212121211122222121122112111111111111111111111", "positions_angstrom": [[0.079, 10.281, 7.803], [5.365, 2.194, 11.672], [9.055, 6.292, 12.491], [0.746, 3.411, 9.906], [1.404, 2.57, 7.599], [6.963, 3.219, 9.265], [5.028, 10.358, 7.168], [2.867, 2.865, 5.489], [10.083, 4.404, 7.823], [9.795, 4.608, 6.212], [2.537, 8.238, 8.572], [6.094, 2.151, 10.152], [1.362, 2.436, 5.978], [9.212, 9.863, 11.985], [4.058, 10.082, 11.124], [9.0, 10.304, 5.644], [8.609, 7.448, 11.429], [5.268, 10.115, 8.747], [1.043, 3.939, 8.399], [8.203, 4.44, 5.86], [8.659, 9.252, 9.467], [5.474, 6.11, 11.877], [8.53, 3.187, 9.592], [0.772, 9.338, 10.043], [4.459, 1.349, 6.864], [7.067, 8.4, 18.852], [0.972, 0.906, 5.588], [4.712, 7.824, 10.136], [0.024, 10.211, 6.166], [0.124, 5.812, 12.328], [4.045, 9.175, 6.634], [1.809, 3.681, 15.588], [6.815, 3.069, 7.643], [0.403, 8.743, 5.644], [2.076, 5.134, 8.004], [9.358, 0.05, 8.856], [3.682, 5.298, 8.226], [0.218, 3.483, 5.451], [10.279, 6.094, 5.762], [7.656, 1.917, 5.525], [4.189, 6.54, 10.956], [1.253, 0.389, 12.37], [8.904, 6.677, 14.039], [3.744, 2.224, 11.583], [0.621, 7.326, 6.385], [3.878, 5.404, 9.827], [1.969, 2.458, 14.52], [5.203, 9.378, 10.271], [6.669, 9.314, 11.005], [2.228, 7.192, 6.174], [0.192, 9.703, 12.718], [4.264, 2.882, 6.335], [7.805, 0.562, 6.389], [8.265, 0.832, 7.934], [6.52, 4.921, 11.495], [6.536, 4.682, 9.884], [7.977, 5.124, 12.15], [6.435, 10.212, 6.385], [4.238, 3.925, 7.593], [1.281, 6.854, 11.828], [4.31, 6.599, 7.473], [1.078, 6.772, 10.234], [3.308, 7.849, 7.183], [9.803, 2.689, 10.41], [1.057, 8.019, 9.216], [9.996, 1.14, 9.888], [7.058, 3.302, 6.072], [8.253, 8.971, 11.021], [2.907, 6.634, 11.985], [5.545, 3.432, 5.456], [0.199, 7.421, 7.969], [5.886, 3.661, 12.3], [1.951, 5.393, 18.934], [9.711, 5.323, 18.181], [3.993, 3.407, 22.576], [0.111, 3.41, 24.051], [5.382, 8.772, 19.992], [6.228, 8.374, 16.691], [5.408, 5.162, 22.093], [2.879, 5.157, 22.288], [2.553, -0.094, 24.099], [9.688, 2.8, 11.956], [6.657, 1.656, 23.677], [0.31, 4.99, 19.916], [8.13, 5.157, 22.289], [6.658, 8.656, 23.677], [8.228, 7.281, 16.702], [2.025, 8.26, 19.116], [6.533, 3.273, 19.908], [7.802, 6.905, 24.1], [5.362, 3.41, 24.048], [5.406, 1.66, 22.091], [2.963, 3.541, 18.658], [1.408, 8.654, 23.678], [4.687, 8.802, 18.036], [0.458, 6.999, 16.206], [1.408, 5.156, 23.679], [3.994, 6.907, 22.578], [7.818, 9.892, 16.766], [9.829, 6.914, 20.357], [1.407, 1.656, 23.677], [0.112, -0.09, 24.05], [4.514, 4.787, 18.174], [9.245, 3.407, 22.577], [9.244, 6.908, 22.577], [0.111, 6.911, 24.053], [0.157, 1.661, 22.093], [1.863, 3.038, 17.084], [9.39, -0.101, 20.516], [8.559, 6.982, 18.662], [5.449, 5.046, 19.94], [2.88, 8.656, 22.289], [4.618, 6.92, 20.416], [9.409, 5.786, 15.74], [7.803, -0.094, 24.099], [9.439, 3.464, 20.406], [8.088, -0.141, 18.76], [4.093, 3.456, 20.489], [2.552, 6.904, 24.101], [2.879, 1.659, 22.288], [6.594, 1.31, 18.045], [8.129, 8.658, 22.288], [6.529, 0.993, 16.031], [2.554, 3.406, 24.102], [2.927, 4.857, 15.483], [9.243, -0.092, 22.575], [3.955, 1.752, 18.512], [5.415, 1.637, 19.899], [5.237, 6.861, 15.993], [3.993, -0.092, 22.576], [5.361, -0.089, 24.049], [0.159, 5.161, 22.094], [8.13, 1.658, 22.287], [5.361, 6.91, 24.052], [0.471, 8.874, 20.025], [0.158, 8.66, 22.093], [7.716, 4.709, 15.953], [4.14, -0.182, 20.416], [6.658, 5.156, 23.678], [5.408, 8.66, 22.094], [8.101, 1.971, 15.551], [9.397, 1.398, 18.403], [7.804, 3.406, 24.101], [0.032, 1.674, 20.024], [9.669, 8.85, 18.488], [10.29, 10.002, 14.265], [7.143, 5.737, 19.178], [2.908, -0.217, 18.224], [5.424, 4.613, 15.031], [5.061, 2.207, 15.442], [1.319, 0.201, 19.688], [0.225, 4.217, 15.364], [1.898, 9.52, 16.474], [3.685, 0.7, 13.874], [1.37, 3.151, 19.876], [8.046, 3.443, 18.024], [10.269, 9.03, 16.229], [9.997, 2.051, 14.094], [0.901, 8.239, 12.586], [6.65, -0.014, 20.184], [5.782, 1.133, 12.785], [5.503, 9.804, 15.471], [2.231, 0.805, 10.2], [2.804, 6.908, 17.127]]}, "run_times": ["melt and quench of 2 cells with the learned potential PET-MAD, 64 runs (164 atoms): 2,941 to 5,178 s each on 4 vCPUs (AMD EPYC, Intel Xeon).", "r²SCAN relaxation in VASP, 128 runs (164 atoms): 1,108 to 4,688 s each on 16 vCPUs (AMD EPYC, Intel Xeon).", "HSE06 single point in VASP, 4 runs (164 atoms): 1,620 to 2,258 s each on 16 vCPUs (AMD EPYC, Intel Xeon)."]}